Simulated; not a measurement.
{"formula": "In2O3", "space_group": "Ia-3", "property": "a dopant's or impurity's charge states, levels and formation energy", "of": {"defect": "interstitial K"}, "series": ["Guests between the atoms in In2O3 (Ia-3)", "K between the atoms in different crystals"], "results": {"r²SCAN": {"method": {"name": "r²SCAN supercell at one k-point, searched from several starting structures in PBEsol, corrected for its size, and set against HSE06's band edges, with the energies of the states that are stable or nearly so from a larger supercell of 160 atoms", "program": "VASP 6.6.1 for the supercells and the alignment of the band edges, and our DFT code for the host's permittivities, gap in HSE06 and competing phases, with our own scripts for the search, the relaxations and the size correction", "known_error": "As it's run here, against 10 measured levels of interstitials (all in Si or Ge), this method was 0.08 eV off on average, or 7% of the gap (18% at worst), where guessing mid-gap is 27% off. Any that it didn't find in the gap (2) count as at its edge. That passed our mark. The tests of the method as it's run here weren't blind: the calculation, and our rules for which values count, were refined after results on those cases had been seen, though nothing was fitted to them. Formation energies were checked only for 8 interstitial 3d metals in Si, and were 0.43 eV (16%) from measured ones on average, and mostly too low.", "formation_energies": "They are VASP's, all lowered by 0.09 eV, which is our DFT code's difference from it on single points at a charge of +1, each with its own elements. That is because VASP's PAW files here are lighter."}, "values": {"host_band_gap_in_HSE06_eV": 2.6, "stable_charges": [1, 0], "transition_levels": [{"charges": "+1/0", "rests_on": "a hydrogen-like model with r²SCAN's band mass", "above_valence_band_eV": 2.58, "below_conduction_band_eV": 0.03, "kind": "shallow donor"}], "formation_energy_with_fermi_level_at_valence_band_top_eV": {"+1": 1.14, "0": 3.72}, "formation_energy_with_fermi_level_in_mid_gap_eV": 2.45, "growth_for_these_energies": {"favours_the_defect": "most", "chemical_potentials_from_elements_at_0_K_eV": {"K": -1.11}, "in_equilibrium_with": ["solid KIn₄ from the Materials Project", "solid KInO₂ from the Materials Project"]}}, "bader_charges": {"method": "Bader's partition of r²SCAN's density in our DFT code, on VASP's structures and spins, in units of e. They are usually much smaller than formal charges.", "by_the_cell's_charge": {"+1": {"guest": 0.73, "nearest_neighbours": [{"element": "In", "count": 4, "mean_charge": 1.91, "in_the_perfect_crystal": 1.96}, {"element": "O", "count": 6, "mean_charge": -1.3, "in_the_perfect_crystal": -1.3}]}}}, "second_code": {"method": "Our DFT code repeated the stable states in r²SCAN as single points on VASP's structures and spins, with its own PAW files and its own energies of the elements. It then searched each for a lower electronic state, with the spin free and the atoms held. The structures, the band edges, any change in a larger supercell and any hydrogen-like estimate are taken from the first calculation, so those aren't checked.", "formation_energy_from_the_elements_in_mid_gap": {"VASP_eV": 1.43, "dft_eV": 1.34, "difference_as_percent": -6.3}, "search_by_charge": {"+1": "It found no state more than 0.05 eV lower."}}}, "HSE06": {"method": {"name": "HSE06 supercell at one k-point, with the atoms relaxed from where r²SCAN left them after a search in PBEsol, and corrected for its size, with r²SCAN's changes of energy in a larger supercell of 160 atoms", "program": "Our DFT code, after the semilocal runs in VASP 6.6.1, with our own scripts for the search, the relaxations and the size correction", "known_error": "As it's run here, against 9 measured levels of interstitials (all in Si or Ge), this method was 0.13 eV off on average, or 12% of the gap (28% at worst), where guessing mid-gap is 26% off. Any that it didn't find in the gap (2) count as at its edge. That missed our pass mark, since it lacked over a fifth of the levels. It gave no value for 1 more. The tests of the method as it's run here weren't blind: the calculation, and our rules for which values count, were refined after results on those cases had been seen, though nothing was fitted to them."}, "values": {"host_band_gap_eV": 2.61, "stable_charges": [1, 0], "transition_levels": [{"charges": "+1/0", "rests_on": "a hydrogen-like model with r²SCAN's band mass", "above_valence_band_eV": 2.58, "below_conduction_band_eV": 0.03, "kind": "shallow donor"}]}}, "DD-RSH-CAM": {"method": {"name": "DD-RSH-CAM supercell at one k-point, with the atoms relaxed from where r²SCAN left them after a search in PBEsol, and corrected for its size, with r²SCAN's changes of energy in a larger supercell of 160 atoms", "program": "Our DFT code, after the semilocal runs in VASP 6.6.1, with our own scripts for the search, the relaxations and the size correction", "known_error": "As it's run here, against 9 measured levels of interstitials (all in Si or Ge), this method was 0.23 eV off on average, or 20% of the gap (54% at worst), and mostly too high, where guessing mid-gap is 26% off. Any that it didn't find in the gap (2) count as at its edge. That missed our pass mark, since it lacked over a fifth of the levels. It gave no value for 1 more. The tests of the method as it's run here weren't blind: the calculation, and our rules for which values count, were refined after results on those cases had been seen, though nothing was fitted to them."}, "values": {"host_band_gap_eV": 3.68, "stable_charges": [1, 0], "transition_levels": [{"charges": "+1/0", "rests_on": "a hydrogen-like model with r²SCAN's band mass", "above_valence_band_eV": 3.65, "below_conduction_band_eV": 0.03, "kind": "shallow donor"}]}}}, "agreement": "The functionals r²SCAN, HSE06 and DD-RSH-CAM agree that this defect can turn positive (a donor level), and that it is stable at a charge of +1 and 0. A level counts here however deep it is, and needn't dope the crystal. The one level that can be compared is (+1/0): r²SCAN, HSE06 and DD-RSH-CAM make it shallow by the same hydrogen-like model, and differ by under 1% of the gap. These results aren't independent: the hybrids start from r²SCAN's structures and spins, or from each other's, and try no other charge, and r²SCAN takes HSE06's band edges.", "formation_energy_from_the_elements_in_mid_gap": {"about": "The guest comes from its element at 0 K, and any atom that it replaces returns to its own, so no compound limits their chemical potentials. The Fermi level is in the middle of HSE06's gap, and each method has its own lowest charge there. The elements have r²SCAN's structures and magnetic orders in each method, but for weak moments and moves worth under 0.05 eV, and any change that r²SCAN found in a larger supercell is added in each. Unless it's noted otherwise, the r²SCAN and rev-vdW-DF2 values are VASP's, shifted by our DFT code's difference from it on single points in r²SCAN. The HSE06 value comes from the same code and supercells as its levels, with no dispersion forces. The rev-vdW-DF2 value comes from single points in VASP on r²SCAN's structures and spins, at each charge within 0.5 eV of the lowest in r²SCAN. HSE06's and rev-vdW-DF2's formation energies haven't been checked against measurements.", "r²SCAN": {"program": "VASP, shifted towards our DFT code", "charge": 1, "energy_eV": 1.34}, "HSE06": {"program": "our DFT code", "charge": 1, "energy_eV": 1.51, "by_charge_with_fermi_level_at_valence_band_top_eV": {"+1": 0.21}}, "rev-vdW-DF2": {"program": "VASP, shifted towards our DFT code", "charge": 1, "energy_eV": 1.34}, "agreement": {"on_the_sign": "they agree", "spread_eV": 0.17, "spread_as_percent_of_the_mean_size": 12}}, "explaining_quantities": {"about": "These are for the first supercell, and the charges that came out stable, except those whose energy is only an estimate. Each functional relaxes from the last one's structure, and stops once it's predicted to gain under 8 meV more (16 in r²SCAN, after its first step), so distances may be a few hundredths of an Å off its own minimum, or still the last one's. One k-point can split bonds that should be equal, by as much as 6% for a soft centre in a narrow gap, and so a splitting of that size doesn't show a real distortion. A guest's move off its site may be false too. Orbitals are Kohn–Sham ones at the supercell's one k-point, which misses the band edges, and count from that functional's own valence-band top with no correction for the cell's charge, so they aren't transition levels. The nearest atoms needn't all be bonded.", "host_band_edges_on_r²SCAN's_structure_with_the_mean_potentials_aligned": {"r²SCAN": {"valence_band_top_eV": 0.0, "conduction_band_bottom_eV": 1.66}, "HSE06": {"valence_band_top_eV": -0.75, "conduction_band_bottom_eV": 1.85}}, "host_static_permittivity_in_r²SCAN_principal_values": [10.5, 10.5, 10.5], "r²SCAN": {"moments_and_shares": "within VASP's atomic spheres", "by_charge": {"+1": {"nearest_atoms_Å": {"O": [2.41, 2.41, 2.41, 2.46, 2.46, 2.46], "In": [2.64, 2.64, 2.64, 2.81]}, "largest_move_of_a_host_atom_Å": 0.35, "the_cell's_moment_μB": 0, "highest_filled_orbital": {"eV": -0.04, "percent_on_the_guest": 0}, "lowest_empty_orbital": {"eV": 2.57, "percent_on_the_guest": 2}}}}, "HSE06": {"moments_and_shares": "Hirshfeld's and Voronoi's, in our DFT code", "by_charge": {"+1": {"nearest_atoms_Å": {"O": [2.41, 2.42, 2.41, 2.59, 2.59, 2.59], "In": [2.66, 2.66, 2.66, 2.95]}, "largest_move_of_a_host_atom_Å": 0.46, "the_cell's_moment_μB": 0, "highest_filled_orbital": {"eV": -0.02, "percent_on_the_guest": 0}, "lowest_empty_orbital": {"eV": 3.55, "percent_on_the_guest": 0}}}}, "DD-RSH-CAM": {"moments_and_shares": "Hirshfeld's and Voronoi's, in our DFT code", "by_charge": {"+1": {"nearest_atoms_Å": {"O": [2.43, 2.43, 2.43, 2.58, 2.58, 2.59], "In": [2.65, 2.65, 2.66, 2.94]}, "largest_move_of_a_host_atom_Å": 0.45, "the_cell's_moment_μB": 0, "highest_filled_orbital": {"eV": -0.02, "percent_on_the_guest": 0}, "lowest_empty_orbital": {"eV": 4.65, "percent_on_the_guest": 1}}}}}, "structure": {"host": {"relaxed_in": "r²SCAN", "relaxed_by": "our DFT code", "cell": {"a": 10.157}, "sites": [["In", "8a", 0, 0, 0], ["In", "24d", 0.2839, 0, 0.25], ["O", "48e", 0.0954, 0.1401, 0.6322]], "starting_structure": "a measured one from the Crystallography Open Database"}, "defect_in_r²SCAN": {"supercell_vectors_Å": [[0.0, 0.0, -10.157], [0.0, 10.157, 0.0], [10.157, 0.0, 0.0]], "the_16_nearest_atoms_from_the_guest_by_charge_Å": {"+1": [["O", -0.63, 2.32, -0.03], ["O", -0.03, -0.64, 2.32], ["O", 2.32, -0.03, -0.63], ["O", 0.0, -0.09, -2.46], ["O", -2.46, 0.0, -0.09], ["O", -0.09, -2.46, 0.0], ["In", 1.3, 1.54, -1.7], ["In", -1.7, 1.3, 1.54], ["In", 1.54, -1.71, 1.3], ["In", -1.62, -1.62, -1.62], ["O", 2.24, 2.67, -0.1], ["O", -0.1, 2.24, 2.67], ["O", 2.67, -0.11, 2.24], ["In", 0.71, 3.62, 1.07], ["In", 1.07, 0.71, 3.62], ["In", 3.62, 1.06, 0.71]]}}}, "notes": {"on all the methods": ["Charges from +1 to −1 were calculated, in a supercell of 80 atoms whose images lie 10.2 Å apart. There, at one mean-value k-point, away from Γ, VASP relaxed 20 defect structures with PBEsol, and then, with r²SCAN, the best at each charge that the defect held. A relaxation stops, often at its first step in the second functional, once it is predicted to gain under 4 meV more in the first or 8 meV in the second (16 after its first step), and that gain is counted. One that runs out of steps may have up to 50 meV left. The size correction (after Kumagai and Oba) uses a static permittivity of 10.5. Of the structures in PBEsol, 12 began from random places, at a charge of +1. Where PBEsol left other forms near the best there, the lowest few were relaxed in r²SCAN too. That stage found no clearly lower state that is counted.", "Only its likeliest places and some random ones were calculated, so a lower one may have been missed.", "A guest that takes a host atom's site, and leaves that atom between the others, can count as this defect too, but the search often misses such forms. The values aren't compared with those of the two as separate defects, which may cost less.", "Only the nearest neighbours are listed, so longer bonds may be left out.", "Every value leaves out spin–orbit coupling, which in r²SCAN hardly changes the host's gap.", "The host was relaxed with its symmetry kept. On a coarser k-mesh that both codes took, VASP's gap with the supercell's PAW files differs from our DFT code's in HSE06 by +0.003 eV (+0.1%), and in DD-RSH-CAM by −0.003 eV (−0.1%).", "DD-RSH-CAM's share of exact exchange comes from the electronic permittivity in r²SCAN, and wasn't made self-consistent. Fitted to the screening in the random-phase approximation on r²SCAN's bands, its inverse range is 1.40 Å⁻¹.", "The search can still miss a lower structure. In 91 settled defects of a random sample, twelve further random starting structures at each charge that they held lowered the least energy at some Fermi level by over 0.1 eV in 11, in r²SCAN's first supercell. The median of those falls was 0.4 eV (17% of the gap), and the largest 1.9 eV. Counting unstable charges too, 27 of 424 states fell by over 0.1 eV. This record's values include no such further random structures.", "To scale any error here, 0.1 eV is 3.8% of this crystal's gap in HSE06. The tests and other runs of ours that the methods' notes cite mostly used earlier builds of the programs."], "on r²SCAN": ["Aligned by the mean electrostatic potential, HSE06's valence-band top lies 0.75 eV below r²SCAN's, and its conduction-band bottom 0.19 eV above r²SCAN's, whose gap is 1.66 eV with the supercell's settings. Unless it is said below, a deep level stays put while those edges move, so its depth changes by that edge's shift.", "With r²SCAN, VASP also relaxed the states that are stable or nearly so in a larger supercell, of 160 atoms whose images lie 14.4 Å apart, and corrected them likewise. That changed their energies by −0.02 eV at +1. The results include those changes, while the structures are the first cell's. Any other charge takes the change of the nearest one that was repeated. Counting from the valence-band top, the first cell alone gave (+1/0) shallow, about 0.026 eV from the conduction-band bottom by a hydrogen-like model.", "The level (+1/0) is shallow: no deeper state of its electron was found by a search that began in PBEsol, and a hydrogen-like model with a calculated band mass of 0.21 free-electron masses binds it by roughly 0.026 eV.", "At a charge of +1, it has 6 O at 2.41 to 2.46 Å and 4 In at 2.64 to 2.81 Å.", "From its element at 0 K, whatever else that would form, it costs 1.11 eV less.", "O₂ is taken as no richer than at 1000 K and 1 bar, and all else is at 0 K.", "HSE06 often makes so wide a gap too narrow, by a few tenths of an eV or, in the widest, by over 2 eV, so levels may lie further from one edge or both than is given, and one just inside the true gap may be missed. The edges' error also passes into the formation energies of charged states, and of those with a shallow or localised carrier.", "The chemical potentials rest on energies at 0 K in r²SCAN, by our DFT code, of the elements, the host and any competing phases, each relaxed within its symmetry and searched for lower magnetic states in small cells. Those phases were picked from lists of known and predicted crystals by earlier calculations and learned potentials' estimates, so one may have been missed. Unmeasured cells that seem to be only the host with a little of the guest weren't counted.", "The potentials depend on a compound of which our lists have no measured structure. If it isn't really so stable, the defect would usually cost less."], "on HSE06": ["Our DFT code then relaxed the perfect cell and two of the defect's structures in HSE06, on the same lattice. The perfect cell's atoms hardly moved. The valence-band top and the gap of 2.61 eV are HSE06's by our DFT code for the crystal's own cell, whose atoms were relaxed likewise, but on a k-mesh and with its symmetry kept. That hardly changed the gap.", "At each structure's end our DFT code searched for a lower electronic state, with the net spin free. The atoms were held in that search, so it can miss a state that is lower only once they have moved. For the states that count it found none more than 0.03 eV lower.", "With r²SCAN, VASP also relaxed the states that are stable or nearly so in a larger supercell, of 160 atoms whose images lie 14.4 Å apart, and corrected them likewise. That changed their energies by −0.02 eV at +1. HSE06 wasn't run in that cell, and its energies at those charges are given the same changes. Any other charge takes the change of the nearest one that was repeated.", "As the Fermi level rises through the gap, the defect's charge goes from +1 to 0. (+1/0) is shallow: no deeper state of its electron was found, and a hydrogen-like model with a calculated band mass of 0.21 free-electron masses binds it by roughly 0.026 eV. No negative state was found to be stable in the gap.", "Counting from the valence-band top, the study from r²SCAN's energies, in the same gap, has (+1/0) shallow, about 0.026 eV from the conduction-band bottom by a hydrogen-like model.", "At a charge of +1, it has 6 O at 2.41 to 2.59 Å and 3 In at 2.66 Å.", "In HSE06 some of the charge is in a band at a charge of 0, so that state is left out.", "The defect's own relaxation in HSE06 gained 0.11 eV at +1.", "These further numbers aren't settled. A state at a charge of 0 isn't counted, since some of the charge is in a band. If it is counted, then by HSE06's own states, at +1 and 0, (+1/0) lies 0.69 eV inside the conduction band. The energy of so spread an electron depends on the cell. At its one k-point, the perfect crystal's lowest empty level lies 0.93 eV above the conduction-band bottom, and the electron gains up to 0.12 eV by exchange with itself.", "A shallow level's depth isn't the hybrid's own, since the model takes the mass and permittivity that the study in r²SCAN used. HSE06 often makes so wide a gap too narrow, by a few tenths of an eV or, in the widest, by over 2 eV, so levels may lie further from one edge or both than is given, and one just inside the true gap may be missed."], "on DD-RSH-CAM": ["Our DFT code then relaxed the perfect cell and two of the defect's structures in DD-RSH-CAM, on the same lattice. The perfect cell's atoms moved by up to 0.01 Å, which gained 0.03 eV, and the defect's structures were given the same moves beforehand. The valence-band top and the gap of 3.68 eV are DD-RSH-CAM's by our DFT code for the crystal's own cell, whose atoms were relaxed likewise, but on a k-mesh and with its symmetry kept. That hardly changed the gap. DD-RSH-CAM's share of exact exchange falls from 100% at short range to 23% at long range, which is the inverse of the crystal's electronic permittivity, and is half way between at 0.3 Å.", "At each structure's end our DFT code searched for a lower electronic state, with the net spin free. The atoms were held in that search, so it can miss a state that is lower only once they have moved. For the states that count it found none more than 0.03 eV lower.", "With r²SCAN, VASP also relaxed the states that are stable or nearly so in a larger supercell, of 160 atoms whose images lie 14.4 Å apart, and corrected them likewise. That changed their energies by −0.02 eV at +1. DD-RSH-CAM wasn't run in that cell, and its energies at those charges are given the same changes. Any other charge takes the change of the nearest one that was repeated.", "As the Fermi level rises through the gap, the defect's charge goes from +1 to 0. (+1/0) is shallow: no deeper state of its electron was found, and a hydrogen-like model with a calculated band mass of 0.21 free-electron masses binds it by roughly 0.026 eV. No negative state was found to be stable in the gap.", "Counting from the valence-band top, the study from r²SCAN's energies, in HSE06's gap of 2.6 eV, has (+1/0) shallow, about 0.026 eV from the conduction-band bottom by a hydrogen-like model.", "At a charge of +1, it has 6 O at 2.43 to 2.59 Å and 4 In at 2.65 to 2.94 Å.", "In DD-RSH-CAM some of the charge is in a band at a charge of 0, so that state is left out.", "The defect's own relaxation in DD-RSH-CAM gained 0.14 eV at +1.", "These further numbers aren't settled. A state at a charge of 0 isn't counted, since some of the charge is in a band. If it is counted, then by DD-RSH-CAM's own states, at +1 and 0, (+1/0) lies 0.43 eV inside the conduction band. The energy of so spread an electron depends on the cell. At its one k-point, the perfect crystal's lowest empty level lies 0.96 eV above the conduction-band bottom, and the electron gains up to 0.41 eV by exchange with itself.", "A shallow level's depth isn't the hybrid's own, since the model takes the mass and permittivity that the study in r²SCAN used. In our tests on oxides of Zn, Cd or main-group metals, DD-RSH-CAM's gap was usually wider than the measured one, in nine of them by 0.7 eV on average. So this gap may be too wide, and levels may lie nearer one edge or both than is given."]}, "run_times": ["HSE06 single point, with a search for lower states, in our DFT code (80 atoms): 14 s on one H100.", "HSE06 relaxation, with a search for lower states, in our DFT code, 2 runs (80 to 81 atoms): 13 to 26 s each on one H200.", "HSE06 band edges of the host in our DFT code (40 atoms): 54 s on 16 vCPUs (AMD EPYC).", "HSE06 relaxation of the host's own cell in our DFT code (40 atoms): 105 s on 8 vCPUs (AMD EPYC).", "HSE06 band edges of the host in our DFT code (40 atoms): 225 s on 8 vCPUs (Intel Xeon).", "HSE06 relaxation, with a search for lower states, in our DFT code (81 atoms): 21 s on one H100.", "DD-RSH-CAM single point, with a search for lower states, in our DFT code (80 atoms): 454 s on 8 vCPUs (AMD EPYC).", "DD-RSH-CAM relaxation, with a search for lower states, in our DFT code (80 atoms): 398 s on 8 vCPUs (AMD EPYC).", "DD-RSH-CAM band edges of the host in our DFT code (40 atoms): 102 s on 16 vCPUs (AMD EPYC).", "DD-RSH-CAM relaxation of the host's own cell in our DFT code (40 atoms): 226 s on 8 vCPUs (Intel Xeon).", "DD-RSH-CAM band edges of the host in our DFT code (40 atoms): 318 s on 8 vCPUs (AMD EPYC).", "DD-RSH-CAM relaxation, with a search for lower states, in our DFT code, 2 runs (81 atoms): 31 to 41 s each on one H200.", "HSE06 single point of a reference in our DFT code (1 atoms): 16 s on 8 vCPUs (AMD EPYC).", "r²SCAN single point, with a search for lower states, in our DFT code, 2 runs (80 to 81 atoms): 39 to 42 s each on 8 vCPUs (AMD EPYC).", "r²SCAN single point of a reference in our DFT code (1 atoms): 4 s on 8 vCPUs (AMD EPYC)."]}